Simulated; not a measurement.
{"series": "Two layers of HfS₂, antiparallel", "what_changes": "the vertical pressure", "about": "These values are gathered from the members' own records, and the series may have further members that aren't given here. A pair of members is compared in the methods that have both. The methods disagree on it if two put it in opposite orders, each by more than any stated margin, and it's otherwise too close to tell if one is within that margin. Signs are counted likewise. A percentage is null where the mean size is within the margin. Agreement between methods doesn't show that they're right.", "quantities": [{"quantity": "the size of the change in the potential's step between the two hollow stackings, in mV", "methods_and_checks": ["Plane-wave PAW DFT in VASP, for free-standing layers with static nuclei, each in its method's own structure. Any values in HSE06 or the RPA are instead single points on the r²SCAN+rVV10 structures. Each layer's type of structure is assumed, and it may never have been made in that form. r²SCAN+rVV10's steps are 10% off measured ones in bilayers and 20% in thicker stacks, for BN and dichalcogenides. It puts MoS₂'s above those of WS₂, MoSe₂ and WSe₂, where the one study of all four puts it lowest. Barriers, binding energies and gaps weren't checked against measurements, and the one wall's width that was is 51% too large. "], "members": [{"member": "0 GPa", "r²SCAN+rVV10": 66.0, "LDA": 140.7, "HSE06-D3(BJ)": 48.7}, {"member": "1 GPa", "r²SCAN+rVV10": 71.8, "LDA": 146.1, "HSE06-D3(BJ)": 52.6}, {"member": "2 GPa", "r²SCAN+rVV10": 71.0, "LDA": 144.4, "HSE06-D3(BJ)": 51.4}, {"member": "4 GPa", "r²SCAN+rVV10": 56.8, "LDA": 124.9, "HSE06-D3(BJ)": 37.2}, {"member": "8 GPa", "r²SCAN+rVV10": 3.7, "LDA": 51.0, "HSE06-D3(BJ)": 20.6}], "agreement": {"all methods": {"on_each_member's_sign": {"agree": 5, "disagree": 0}, "on_each_pair's_order": {"agree": 9, "disagree": 0}}, "LDA against r²SCAN+rVV10": {"on_each_member's_sign": {"agree": 5, "disagree": 0}, "on_each_pair's_order": {"agree": 9, "disagree": 0}, "mean_difference": 67.6, "mean_absolute_difference_as_percent_of_the_mean_size": 125.4, "mean_absolute_difference_in_changes_between_members_as_percent_of_their_mean_size": 40.6}, "HSE06-D3(BJ) against r²SCAN+rVV10": {"on_each_member's_sign": {"agree": 5, "disagree": 0}, "on_each_pair's_order": {"agree": 9, "disagree": 0}, "mean_difference": -11.8, "mean_absolute_difference_as_percent_of_the_mean_size": 34.4, "mean_absolute_difference_in_changes_between_members_as_percent_of_their_mean_size": 50.1}}}, {"quantity": "the barrier to sliding out of the lower hollow, in meV per cell"}, {"quantity": "the spacing in the lower hollow, in Å", "methods_and_checks": ["Plane-wave PAW DFT in VASP, for free-standing layers with static nuclei, each in its method's own structure. Any values in HSE06 or the RPA are instead single points on the r²SCAN+rVV10 structures. Each layer's type of structure is assumed, and it may never have been made in that form. r²SCAN+rVV10's steps are 10% off measured ones in bilayers and 20% in thicker stacks, for BN and dichalcogenides. It puts MoS₂'s above those of WS₂, MoSe₂ and WSe₂, where the one study of all four puts it lowest. Barriers, binding energies and gaps weren't checked against measurements, and the one wall's width that was is 51% too large. "], "members": [{"member": "0 GPa", "r²SCAN+rVV10": 3.093, "LDA": 2.891}, {"member": "1 GPa", "r²SCAN+rVV10": 2.957, "LDA": 2.775}, {"member": "2 GPa", "r²SCAN+rVV10": 2.862, "LDA": 2.695}, {"member": "4 GPa", "r²SCAN+rVV10": 2.724, "LDA": 2.574}, {"member": "8 GPa", "r²SCAN+rVV10": 2.544, "LDA": 2.416}], "agreement": {"margin": 0.005, "all methods": {"on_each_member's_sign": {"agree": 5, "disagree": 0}, "on_each_pair's_order": {"agree": 10, "disagree": 0}}, "LDA against r²SCAN+rVV10": {"on_each_member's_sign": {"agree": 5, "disagree": 0}, "on_each_pair's_order": {"agree": 10, "disagree": 0}, "mean_difference": -0.166, "mean_absolute_difference_as_percent_of_the_mean_size": 5.8, "mean_absolute_difference_in_changes_between_members_as_percent_of_their_mean_size": 13.5}}}, {"quantity": "the gap in the hollow that is lower in r²SCAN+rVV10, in eV", "methods_and_checks": ["Plane-wave PAW DFT in VASP, for free-standing layers with static nuclei, each in its method's own structure. Any values in HSE06 or the RPA are instead single points on the r²SCAN+rVV10 structures. Each layer's type of structure is assumed, and it may never have been made in that form. r²SCAN+rVV10's steps are 10% off measured ones in bilayers and 20% in thicker stacks, for BN and dichalcogenides. It puts MoS₂'s above those of WS₂, MoSe₂ and WSe₂, where the one study of all four puts it lowest. Barriers, binding energies and gaps weren't checked against measurements, and the one wall's width that was is 51% too large. "], "members": [{"member": "0 GPa", "r²SCAN+rVV10": 1.562, "LDA": 0.874, "HSE06": 2.037}, {"member": "1 GPa", "r²SCAN+rVV10": 1.561, "LDA": 0.872, "HSE06": 2.033}, {"member": "2 GPa", "r²SCAN+rVV10": 1.561, "LDA": 0.873, "HSE06": 2.03}, {"member": "4 GPa", "r²SCAN+rVV10": 1.563, "LDA": 0.873, "HSE06": 2.027}, {"member": "8 GPa", "r²SCAN+rVV10": 1.461, "LDA": 0.87, "HSE06": 1.935}], "agreement": {"margin": 0.02, "all methods": {"on_each_member's_sign": {"agree": 5, "disagree": 0}, "on_each_pair's_order": {"agree": 0, "disagree": 0, "too_close_to_tell": 10}}, "LDA against r²SCAN+rVV10": {"on_each_member's_sign": {"agree": 5, "disagree": 0}, "on_each_pair's_order": {"agree": 0, "disagree": 0, "too_close_to_tell": 10}, "mean_difference": -0.669, "mean_absolute_difference_as_percent_of_the_mean_size": 43.4, "mean_absolute_difference_in_changes_between_members_as_percent_of_their_mean_size": 97.1}, "HSE06 against r²SCAN+rVV10": {"on_each_member's_sign": {"agree": 5, "disagree": 0}, "on_each_pair's_order": {"agree": 4, "disagree": 0, "too_close_to_tell": 6}, "mean_difference": 0.471, "mean_absolute_difference_as_percent_of_the_mean_size": 30.5, "mean_absolute_difference_in_changes_between_members_as_percent_of_their_mean_size": 13.2}}}, {"quantity": "a lone shear wall's width in the continuum model, in nm", "methods_and_checks": ["Plane-wave PAW DFT in VASP, for free-standing layers with static nuclei, each in its method's own structure. Any values in HSE06 or the RPA are instead single points on the r²SCAN+rVV10 structures. Each layer's type of structure is assumed, and it may never have been made in that form. r²SCAN+rVV10's steps are 10% off measured ones in bilayers and 20% in thicker stacks, for BN and dichalcogenides. It puts MoS₂'s above those of WS₂, MoSe₂ and WSe₂, where the one study of all four puts it lowest. Barriers, binding energies and gaps weren't checked against measurements, and the one wall's width that was is 51% too large. "], "members": [{"member": "0 GPa", "r²SCAN+rVV10": 4.97, "LDA": 4.97}, {"member": "1 GPa", "r²SCAN+rVV10": 4.09, "LDA": 4.05}, {"member": "2 GPa", "r²SCAN+rVV10": 3.57, "LDA": 3.51}, {"member": "4 GPa", "r²SCAN+rVV10": 2.95, "LDA": 2.89}, {"member": "8 GPa", "r²SCAN+rVV10": 2.31, "LDA": 2.26}], "agreement": {"margin": 0.05, "all methods": {"on_each_member's_sign": {"agree": 5, "disagree": 0}, "on_each_pair's_order": {"agree": 10, "disagree": 0}}, "LDA against r²SCAN+rVV10": {"on_each_member's_sign": {"agree": 5, "disagree": 0}, "on_each_pair's_order": {"agree": 10, "disagree": 0}, "mean_difference": -0.042, "mean_absolute_difference_as_percent_of_the_mean_size": 1.2, "mean_absolute_difference_in_changes_between_members_as_percent_of_their_mean_size": 2.2}}}]}